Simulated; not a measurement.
{"formula": "AuF4", "space_group": "Fdd2", "property": "dielectric response", "method": {"name": "r²SCAN finite displacements for the vibrations and the Born charges, by forces and Berry phases, and HSE06 perturbation theory for the electronic permittivity, at 0 K, in its magnetic order and averaged over that order's domains", "program": "dft", "known_error": "In our tests of this method on magnetic insulators in which HSE06 gave a value, most of them with a U, the electronic permittivity was typically 5% from the measured one (12 crystals, whose mean errors reached 10%), and the static one typically 7% (15, many measured at room temperature, whose mean errors reached 21%), but no tested crystal had a moment on a 4d or 5d metal."}, "notes": ["Perturbation theory here doesn't take r²SCAN with spin, so the electronic permittivity is HSE06's, on the same structure.", "The indices and the reflectance, at normal incidence, hold well below the gap and above the vibrations, and the polarisability is by Clausius and Mossotti's relation. A single permittivity is a mean over directions, and the single index and the reflectance follow from the mean electronic permittivity. The principal indices are listed lowest first, and the birefringence is their spread.", "Tensors have x along a and y in the plane of a and b, and a Born tensor is that of the atom at its site's listed position, with a row for each direction of the field. An element's sites are numbered in the structure's order.", "The listed frequencies are harmonic, at Γ and transverse, with each degenerate set given once. Stability away from Γ wasn't calculated.", "The static permittivity is for a cell that keeps its shape, so it leaves out any part from a piezoelectric strain.", "The values leave out spin–orbit coupling.", "The remaining notes are on the crystal's structure and ground state.", "r²SCAN can choose the wrong magnetic order, or give one to a crystal that really has none."], "caution": "Some of these results are doubtful; see the notes after them.", "structure": {"cell": {"a": 9.63, "b": 10.308, "c": 5.6}, "sites": [["Au", "8a", 0, 0, 0], ["F", "16b", 0.115, 0.0765, 0.2564], ["F", "16b", 0.116, 0.0756, 0.7658]], "relaxed_in": "r²SCAN", "starting_structure": "a calculated one from the Alexandria database"}, "values": {"static_permittivity": 5.31, "electronic_permittivity": 3.92, "ionic_permittivity": 1.4, "refractive_index": 1.98, "principal_refractive_indices": [1.719, 2.063, 2.129], "birefringence": 0.41, "reflectance_below_the_gap": 0.108, "electronic_polarisability_Å3_per_formula_unit": 8.18, "static_permittivity_tensor": [[6.06, 0, 0], [0, 6.49, 0], [0, 0, 3.39]], "electronic_permittivity_tensor": [[4.26, 0, 0], [0, 4.53, 0], [0, 0, 2.96]], "born_charges_e": [{"site": "Au", "mean": 3.03, "tensor": [[3.35, -0.93, 0], [-0.31, 3.07, 0], [0, 0, 2.68]]}, {"site": "F1", "mean": -0.91, "tensor": [[-1.04, -0.73, -0.82], [-0.82, -1.05, -0.84], [-0.27, -0.15, -0.64]]}, {"site": "F2", "mean": -0.61, "tensor": [[-0.64, -0.1, 0.57], [-0.21, -0.49, 0.51], [0.36, 0.2, -0.7]]}], "infrared_active_frequencies_cm-1": [74, 85, 87, 110, 119, 148, 183, 198, 200, 228, 229, 305, 309, 315, 472, 475, 489, 621, 621, 635], "permittivity_that_each_adds": [0.01, 0.12, 0.08, 0.01, 0.0, 0.01, 0.0, 0.04, 0.01, 0.2, 0.19, 0.02, 0.01, 0.06, 0.19, 0.18, 0.04, 0.07, 0.09, 0.06], "other_optical_frequencies_cm-1": [76, 169, 193, 241, 298, 504, 622], "highest_polar_longitudinal_frequency_cm-1": 657}, "ground_state": {"method": "r²SCAN", "program": "dft", "energy_above_hull_meV_per_atom": 39, "magnetic_order": "antiferromagnetic"}, "notes_on_the_results": {"notes": ["Those differ slightly, which adds to the error of any difference between the runs, and can by itself fail a check.", "Of the 1.40 that the ions add to the mean permittivity, 0.20 comes from the vibration at 228 cm⁻¹ (kinetic energy 72% F and 28% Au), 0.19 from that at 472 cm⁻¹ (97% F) and 0.19 from that at 229 cm⁻¹ (67% F and 33% Au). The lowest vibration that adds 0.1 or more is at 85 cm⁻¹ (64% F and 36% Au), and adds 0.12. The polar vibrations' mean frequency, weighted by what each adds and taken over inverse squares, is 183 cm⁻¹.", "The lowest optical vibration's kinetic energy is 100% F, and the highest one's 89% F and 11% Au.", "Where the gap without exact exchange is narrow or closed, as it is here, HSE06's electronic permittivity can be far off.", "For comparison, the crystal was relaxed again and calculated wholly in PBEsol, with a U of 2.5 eV on Au. Its volume there is 3.7% larger. Its gap on the k-mesh is then 0.42 eV. That gives a mean electronic permittivity of 8.12 and a static one of 9.43, with the lowest vibration at 54 cm⁻¹. That relaxation, and any run in PBEsol with phonons or Berry phases, count in this record's times, but not in its values.", "The remaining notes are on the crystal's structure and ground state.", "In its magnetic order, a distortion strains the crystal by up to 0.2% and shifts atoms by up to 0.01 Å, which is averaged out in the structure that is given.", "Without a U, the gap in r²SCAN of a compound with moments on an open d shell can be several times too narrow."]}, "run_times": {"this_property": ["r²SCAN finite-difference Γ-point phonons with their ground state (20 atoms, 168 k-points, spin-polarised): 25 min on 16 vCPUs (AMD EPYC).", "r²SCAN single point with Berry-phase polarisation, 61 runs (20 atoms, 245 k-points, spin-polarised): 29 s to 2.0 min each on 16 vCPUs (AMD EPYC), summing to 59 min.", "HSE06 single point (20 atoms, 32 k-points, spin-polarised): 60 s on 16 vCPUs (AMD EPYC).", "HSE06 DFPT permittivity and Born charges with their ground state (20 atoms, 32 k-points, spin-polarised): 36 min on 32 vCPUs (AMD EPYC).", "PBEsol+U single point, 10 runs (20 atoms, spin-polarised): from 11 s (18 k-points, light settings) to 23 s (32 k-points) on 4 vCPUs (AMD EPYC), summing to 2.8 min.", "PBEsol+U single point (20 atoms, 144 k-points, spin-polarised): 36 s on 16 vCPUs (AMD EPYC).", "PBEsol+U search for the lowest filling of the orbitals, 2 runs (20 atoms, 12 k-points, spin-polarised, light settings): 7 to 11 s each on 4 vCPUs (AMD EPYC).", "PBEsol+U single point, 2 runs (20 atoms, spin-polarised): 12 s (18 k-points, light settings) and 40 s (32 k-points) on 4 vCPUs (AMD EPYC).", "PBEsol+U relaxation (20 atoms, 72 k-points, spin-polarised, 8 steps): 35 s on 16 vCPUs (AMD EPYC).", "PBEsol+U single point with band energies, 3 runs (20 atoms, 144 k-points, spin-polarised): from 37 s (bands at 66 k-points) to 80 s (bands at 265 k-points) on 16 vCPUs, summing to 2.6 min.", "PBEsol+U DFPT Γ-point phonons, permittivity and Born charges with their ground state (20 atoms, 144 k-points, further k-points of its own for the field's response, spin-polarised): 14 min on 16 vCPUs (Intel Xeon).", "Together these used 47 vCPU-hours."]}}